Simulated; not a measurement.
{"formula": "BiIn2SnSe4", "space_group": "P2/m", "property": "Bader charges", "method": {"name": "r²SCAN+rVV10, with Bader's analysis of the density", "program": "our DFT code", "known_error": "In our tests on over 100 crystals, our DFT code's and VASP's mean charges of an element differed by 0.01 e in the median, and by about 0.3 e at most, in perchlorates, where our DFT code's match a calculation with all the electrons."}, "notes": ["Sites are numbered by element in the order of the structure's list, and are given only where an element's atoms differ by 0.05 e or more.", "A Bader charge is not an oxidation state: in a salt it's usually smaller, and in an alloy it also counts how the atoms share the space.", "Our own script averages the atoms' charges, and gives any maximum of the density on a bond between two like atoms of a non-metal or metalloid to those atoms.", "Electrons between the atoms, as in an electride, count as an atom's unless the density has a maximum there.", "The values leave out spin–orbit coupling."], "values": {"mean_charges_e": {"Bi": 1.0, "In": 0.79, "Sn": 0.91, "Se": -0.87}, "charges_of_unlike_sites_e": {"In1": 0.82, "In2": 0.76}, "mean_basin_volumes_Å3": {"Bi": 24.8, "In": 22.9, "Sn": 23.5, "Se": 29.9}}, "structure": {"cell": {"a": 7.31, "b": 4.206, "c": 7.362, "beta": 109.23}, "sites": [["Bi", "1a", 0, 0, 0], ["In", "1f", 0, 0.5, 0.5], ["In", "1g", 0.5, 0, 0.5], ["Sn", "1e", 0.5, 0.5, 0], ["Se", "2m", 0.2492, 0, 0.7518], ["Se", "2n", 0.2471, 0.5, 0.2464]], "relaxed_in": "r²SCAN+rVV10", "starting_structure": "a calculated one from the Alexandria database"}, "ground_state": {"method": "r²SCAN+rVV10", "program": "our DFT code", "energy_above_hull_meV_per_atom": 98, "magnetic_order": "none"}, "run_times": {"this_property": ["Our DFT code, r²SCAN+rVV10 single point with Bader charges (8 atoms, 384 k-points): 15 s on 16 vCPUs (AMD EPYC)."]}}